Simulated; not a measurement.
{"title": "On bare monoclinic ZrO₂(-111), one Zr atom takes 4 hfac", "sort": "removal by an acid", "process": "A model of a step in thermal atomic layer etching. Materials and reagents are varied systematically, so this pair needn't be a known or workable etch.", "surface": "bare monoclinic ZrO₂(-111). The reacting atom is one of the top Zr atoms, chosen for its low coordination. It starts with 6 O as neighbours.", "notation": "Each energy is that of its equation's right side less the left, so it's negative where energy is released. What isn't in square brackets is a gas. hfac is hexafluoroacetylacetonate.", "series": [{"series": "On oxides, a metal atom takes 4 hfac", "what_changes": "the surface", "here": "bare monoclinic ZrO₂(-111)"}, {"series": "On bare monoclinic ZrO₂(-111), one Zr atom takes 4 of an anionic ligand", "what_changes": "the ligand", "here": "hfac"}, {"series": "On bare monoclinic ZrO₂(-111), one Zr atom takes one hfac after another", "what_changes": "their number", "here": 4}, {"series": "On oxides, a metal atom takes as many hfac as its valence", "what_changes": "the surface", "here": "bare monoclinic ZrO₂(-111)"}], "method": {"slab": "The slab was cut from the bulk crystal, with 3 trilayers, of which the lowest is held. Its back is bare and relaxed. For this record DFT relaxed all but the 36 held atoms of the slab's 108 (Zr₃₆O₇₂), in a periodic cell of 11.97 by 12.18 Å at 114° (1.33 nm²) that is 27.5 Å high.", "dft": "Plane-wave PAW DFT in our DFT code, with a cutoff of 570 eV (around which the plane waves fade out), the Γ point alone, Gaussian smearing of 0.02 eV and a dipole correction. Each gas is one molecule in a box, at the same cutoff. Structures were converged on r²SCAN+rVV10's own forces, to 0.03 eV/Å unless a doubt says otherwise, by our optimiser, in which a learned potential only chooses the next point. Each energy is then a single point with a search for lower electronic states, magnetic ones included. The values in HSE06-D3(BJ), rev-vdW-DF2, RPBE and ωB97M-V are such single points on r²SCAN+rVV10's structures, and not those methods' own minima or saddles. RPBE has no dispersion term, so can put a state that dispersion binds, as it does a large adsorbed molecule, far too high.", "search": "Each changed surface was searched with the potential PET-MAD-S 1.6, learned from r²SCAN without spin, with D3(BJ) added, in 528 relaxations from random starts, short hot dynamics, ligands placed anew, hops of anions and hops of protons. Only forms in which every ligand is whole and bonded to the reacting atom, and no other metal atom has moved by over 1.6 Å, were counted. Those counts include a deeper search, from new starts and with more moves of anions, for the surface without its Zr atom and with 4 H in its place. The vacancy was also searched without the limit on moves, which gained 0.1 eV at most. Molecules' shapes and spins were searched with the learned potential OrbMol-v2. DFT relaxed the lowest one or few of each, and its own lowest is given. A lower form may exist.", "crystal": "The bulk crystal is ZrO₂ in the space group P2_1/c, relaxed in r²SCAN+rVV10, with a 4×4×4 mesh of k-points."}, "known_errors": ["This sort missed our check against whether acetylacetone etches oxide powders continuously, a little or not at all, which tests only an order. Over 9 cases, the energy of an atom's whole removal from one flat face in r²SCAN+rVV10 put 7 of 20 like pairs (35%) in the measured order, where the mark was 75% and chance gives 50%. So these energies alone don't tell which oxides an acid etches. No other acid was tested. Split afterwards, 4 of 6 pairs of one valence were right, but only 3 of the other 14. The likely reason is that these energies lack the entropy of the gas that is used up, and so favour a metal that takes more ligands.", "A search with twice the effort and another seed led DFT to a form of one of the changed surfaces over 0.1 eV lower in 11 of 46 repeated cases (by up to 1.33 eV). Those repeats were made without any deeper search. On halides, slabs with 1.5 to 2.1 times the atoms changed 12 cases' energies by 0.076 eV on average (2.1% of their mean size), and by at most 0.22. VASP, on the same structures and where it found the same total moments, changed 26 cases' energies by 0.035 eV on average (1.3% of their mean size), and by at most 0.18. A finer k-mesh changed 24 cases' energies by 0.007 eV on average (0.2% of their mean size), and by at most 0.08.", "With two or more ligands on the atom, one search alone can miss a far lower form. ", "Molecules and crystals passed our check of the changes between like cases, against measured or tabulated enthalpies, which include the vibrations that these energies lack. r²SCAN+rVV10's mean errors, with their shares of the enthalpies' mean size, were 0.17 eV (5%) for 19 sublimations of halides, 0.10 eV (9%) for 13 gaseous dimers and adducts, 0.31 eV (33%) for 9 gas reactions that each exchange two to four F for Cl (half of it from InF₃ alone) and 0.33 eV (35%) for 4 reactions that form gaseous acetylacetonates. In the first two groups its values mostly lie above the enthalpies. On r²SCAN+rVV10's structures the four shares were 4, 8, 50 and 52% in HSE06-D3(BJ); 11, 10, 39 and 46% in rev-vdW-DF2; 43, 42, 41 and 53% in RPBE; 4, 5, 35 and 24% in ωB97M-V.", "Energies are electronic ones, extrapolated to no smearing, with no zero-point, thermal or entropy terms and no spin–orbit coupling. They hold for this slab and coverage, and the slab's size wasn't varied for this case.", "These are differences between minima. No barrier was calculated, nor any decomposition of the ligands, and each gas is the one written molecule, though some would condense or form larger ones."], "values": [{"quantity": "energy of the whole removal from this site", "definition": "[the starting surface] + 4 Hhfac → [the surface without its Zr atom and with 4 H in its place] + Zr(hfac)₄", "eV": {"r²SCAN+rVV10": -3.08, "HSE06-D3(BJ)": -2.45, "rev-vdW-DF2": -2.63, "RPBE": -1.37, "ωB97M-V": -3.07}, "agreement": "The 4 methods with dispersion agree on the sign, and span 0.63 eV, or 20% of r²SCAN+rVV10's value. RPBE, without dispersion, has the same sign as r²SCAN+rVV10."}, {"quantity": "energy of the whole removal from the bulk crystal", "definition": "[one Zr atom's share of the bulk crystal] + 4 Hhfac → Zr(hfac)₄ + 2 H₂O", "eV": {"r²SCAN+rVV10": -0.75, "HSE06-D3(BJ)": -0.24, "rev-vdW-DF2": -0.59, "RPBE": -0.15, "ωB97M-V": -0.75}, "agreement": "The 4 methods with dispersion agree on the sign, and span 0.51 eV, or 68% of r²SCAN+rVV10's value. RPBE, without dispersion, has the same sign as r²SCAN+rVV10."}], "notes": ["In 144 relaxations, from the site as it was prepared, the potential found no minimum for the Zr atom with 3 hfac on it, or for a state on the way to it. Most often a ligand was no longer bonded to the reacting atom. So the values that need it aren't given.", "In 144 relaxations, from the site as it was prepared, the potential found no minimum for the Zr atom with 4 hfac on it, or for a state on the way to it. Most often a ligand was no longer bonded to the reacting atom. So the values that need it aren't given."], "states": {"about": "All of these are r²SCAN+rVV10's, unless a key names another method. An atom's number is its place in the cell, and a bonded neighbour is any atom within about 1.3 times the sum of the covalent radii. A slab's gap and edges are those of the whole thin slab at its k-points, surface states and underside included, so they aren't the material's own. Where a molecule has no bound empty level, its LUMO is a state of its box. The dipole is the whole cell's, and is positive where its positive end is on top. Numbers differ from state to state. Positions are those of the reacting atom, its ligands and their bonded neighbours, or of the atoms around a vacancy, with the vacuum along +z.", "each": [{"state": "the starting surface", "formula": "Zr₃₆O₇₂", "bonded_neighbours_Å": {"Zr99": "O106 1.98, O75 2.00, O96 2.13, O78 2.26, O105 2.27, O102 2.28"}, "bonds_that_tie_it_to_the_surface_Å": {"Zr99": [1.98, 2.0, 2.13, 2.26, 2.27, 2.28]}, "bader_charges_e": {"Zr99": 2.65}, "gap_eV": {"r²SCAN+rVV10": 4.17, "HSE06-D3(BJ)": 5.26}, "band_edges_from_the_vacuum_eV": {"r²SCAN+rVV10": {"highest_filled": -6.88, "lowest_empty": -2.71}, "HSE06-D3(BJ)": {"highest_filled": -7.57, "lowest_empty": -2.31}}, "dipole_e_Å": 0.0, "positions_Å": "O75 -0.26 2.79 12.31; O78 -3.07 3.64 12.66; O96 0.11 5.24 13.88; Zr99 -1.19 3.55 13.91; O102 -2.42 1.66 14.27; O105 -2.34 5.45 14.36; O106 0.34 2.67 14.81"}, {"state": "Hhfac", "formula": "C₅H₂O₂F₆", "bonded_neighbours_Å": {"H1": "O14 1.01"}, "bader_charges_e": {"H1": 0.65, "O14": -1.16}}, {"state": "the surface without its Zr atom and with 4 H in its place", "formula": "Zr₃₅H₄O₇₂", "other_starts_relaxed_by_dft_lie_higher_by_eV": [0.0, 0.19, 0.49], "bonded_neighbours_Å": {"H108": "O96 0.98", "H109": "O75 0.97", "H110": "O105 0.96", "H111": "O107 0.96", "O75": "H109 0.97, Zr54 2.12, Zr82 2.20", "O105": "H110 0.96, Zr82 2.02", "O78": "Zr89 2.07, Zr57 2.12, Zr84 2.13", "O96": "H108 0.98, Zr88 2.08, Zr93 2.30", "O104": "Zr93 1.97, Zr84 1.98", "O101": "Zr89 2.03, Zr92 2.04"}, "gap_eV": {"r²SCAN+rVV10": 4.17, "HSE06-D3(BJ)": 5.26}, "dipole_e_Å": 0.02, "positions_Å": "O75 -0.24 2.71 12.35; O78 -3.18 3.64 12.64; O96 0.27 5.40 14.32; O101 -2.58 1.35 14.42; O104 -2.45 5.73 14.42; O105 0.59 2.71 14.96; O107 -5.34 6.37 14.97; H108 0.10 4.48 14.63; H109 -1.03 3.03 12.81; H110 -0.25 2.36 15.27; H111 -5.59 5.60 15.50"}, {"state": "Zr(hfac)₄", "formula": "ZrC₂₀H₄O₈F₂₄", "bonded_neighbours_Å": {"Zr1": "8 O at 2.16 to 2.20"}, "bader_charges_e": {"Zr1": 2.77, "O2": -1.2, "O14": -1.2, "O16": -1.21, "O28": -1.21, "O30": -1.21, "O42": -1.21, "O44": -1.2, "O56": -1.2}, "homo_lumo_gap_eV": {"r²SCAN+rVV10": 3.01, "HSE06-D3(BJ)": 3.83}, "positions_Å": "Zr1 10.55 10.51 11.14; O2 10.20 9.65 9.14; C3 10.80 8.77 8.48; C4 10.19 8.54 7.09; F5 8.91 8.17 7.21; F6 10.22 9.68 6.39; F7 10.83 7.60 6.39; C8 11.93 8.05 8.86; C9 12.52 8.25 10.10; C10 13.76 7.45 10.49; F11 14.78 8.28 10.75; F12 14.15 6.61 9.52; F13 13.52 6.73 11.59; O14 12.14 9.05 11.00; H15 12.36 7.33 8.18; O16 8.82 11.07 12.37; C17 8.01 10.42 13.07; C18 7.16 11.31 14.00; F19 6.23 10.61 14.66; F20 7.97 11.89 14.91; F21 6.55 12.27 13.31; C22 7.83 9.04 13.09; C23 8.56 8.26 12.21; C24 8.32 6.74 12.15; F25 9.45 6.09 12.44; F26 7.94 6.39 10.92; F27 7.38 6.34 13.01; O28 9.44 8.65 11.40; H29 7.09 8.60 13.73; O30 11.23 12.36 12.07; C31 11.38 12.74 13.26; C32 11.60 14.26 13.39; F33 12.67 14.62 12.69; F34 10.54 14.91 12.90; F35 11.77 14.64 14.66; C36 11.38 11.94 14.40; C37 11.26 10.56 14.26; C38 11.31 9.67 15.50; F39 11.57 10.36 16.62; F40 10.12 9.06 15.66; F41 12.24 8.72 15.36; O42 11.09 9.93 13.19; H43 11.52 12.38 15.37; O44 12.10 11.39 9.85; C45 12.07 12.26 8.95; C46 13.43 12.50 8.28; F47 13.84 11.36 7.70; F48 14.34 12.85 9.19; F49 13.38 13.45 7.34; C50 10.96 12.98 8.51; C51 9.71 12.77 9.10; C52 8.50 13.58 8.60; F53 7.55 12.75 8.16; F54 8.82 14.42 7.60; F55 7.99 14.30 9.60; O56 9.42 11.98 10.03; H57 11.06 13.70 7.72"}, {"state": "H₂O", "formula": "H₂O", "bonded_neighbours_Å": {"H1": "O2 0.96"}, "bader_charges_e": {"H1": 0.57, "O2": -1.14}}]}, "run_times": ["r²SCAN+rVV10 relaxation in our DFT code, with the learned potential PET-MAD choosing the steps, 8 runs (108 to 111 atoms): 32 to 87 s each on 16 vCPUs (AMD EPYC).", "r²SCAN+rVV10 single point in our DFT code, with a search for lower electronic states, 8 runs (108 to 111 atoms): 66 to 111 s each on 16 vCPUs (AMD EPYC).", "search for low forms with the learned potential PET-MAD and D3(BJ), 6 runs (108 to 138 atoms): 1,598 to 2,961 s each on 16 vCPUs (AMD EPYC, Intel Xeon).", "search for low forms with the learned potential PET-MAD and D3(BJ), 2 runs (108 to 111 atoms): 1,792 to 2,085 s each on 32 vCPUs (AMD EPYC, Intel Xeon).", "rev-vdW-DF2 single point in our DFT code, with a search for lower electronic states, 3 runs (108 to 111 atoms): 32 to 44 s each on 16 vCPUs (AMD EPYC).", "RPBE single point in our DFT code, with a search for lower electronic states, 3 runs (108 to 111 atoms): 24 to 32 s each on 16 vCPUs (AMD EPYC).", "HSE06-D3(BJ) single point in our DFT code, with a search for lower electronic states, 3 runs (108 to 111 atoms): 19 to 20 s each on one H200.", "ωB97M-V single point in our DFT code, with a search for lower electronic states, 3 runs (108 to 111 atoms): 36 to 47 s each on one H200.", "search for a molecule's low forms with the learned potential OrbMol-v2, 3 runs (3 to 57 atoms): 8 to 779 s each on 8 vCPUs (AMD EPYC).", "r²SCAN+rVV10 relaxation of a molecule in our DFT code, with the learned potential OrbMol-v2 choosing the steps, 3 runs (3 to 57 atoms): 14 to 97 s each on 16 vCPUs (AMD EPYC).", "r²SCAN+rVV10 single point of a molecule in our DFT code, with a search for lower electronic states, 2 runs (15 to 57 atoms): 29 to 114 s each on 16 vCPUs (AMD EPYC).", "rev-vdW-DF2 single point of a molecule in our DFT code, with a search for lower electronic states, 2 runs (15 to 57 atoms): 20 to 62 s each on 16 vCPUs (AMD EPYC).", "RPBE single point of a molecule in our DFT code, with a search for lower electronic states, 2 runs (15 to 57 atoms): 13 to 34 s each on 16 vCPUs (AMD EPYC).", "HSE06-D3(BJ) single point of a molecule in our DFT code, with a search for lower electronic states, 2 runs (15 to 57 atoms): 18 to 19 s each on one H200.", "ωB97M-V single point of a molecule in our DFT code, with a search for lower electronic states (15 atoms): 22 s on one H200.", "ωB97M-V single point of a molecule in our DFT code, with a search for lower electronic states (57 atoms): 56 s on one H100.", "r²SCAN+rVV10 single point of a molecule in our DFT code, with a search for lower electronic states (3 atoms): 32 s on 8 vCPUs (AMD EPYC).", "rev-vdW-DF2 single point of a molecule in our DFT code, with a search for lower electronic states (3 atoms): 18 s on 8 vCPUs (AMD EPYC).", "RPBE single point of a molecule in our DFT code, with a search for lower electronic states (3 atoms): 11 s on 8 vCPUs (AMD EPYC).", "HSE06-D3(BJ) single point of a molecule in our DFT code, with a search for lower electronic states (3 atoms): 20 s on 8 vCPUs (AMD EPYC).", "ωB97M-V single point of a molecule in our DFT code, with a search for lower electronic states (3 atoms): 66 s on 8 vCPUs (AMD EPYC).", "r²SCAN+rVV10 single point of the bulk crystal in our DFT code, with a search for lower electronic states (12 atoms): 8 s on 16 vCPUs (AMD EPYC).", "rev-vdW-DF2 single point of the bulk crystal in our DFT code, with a search for lower electronic states (12 atoms): 7 s on 16 vCPUs (AMD EPYC).", "RPBE single point of the bulk crystal in our DFT code, with a search for lower electronic states (12 atoms): 6 s on 16 vCPUs (AMD EPYC).", "HSE06-D3(BJ) single point of the bulk crystal in our DFT code, with a search for lower electronic states (12 atoms): 18 s on one H200.", "ωB97M-V single point of the bulk crystal in our DFT code, with a search for lower electronic states (12 atoms): 17 s on one H200."]}